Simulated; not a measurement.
{"formula": "Ca2Pd4As3", "space_group": "I-4m2", "property": "orbital make-up of the electronic states", "method": {"name": "r²SCAN, with Löwdin's projections of the states", "program": "our DFT code", "known_error": "In our tests on 61 crystals, our DFT code and VASP agreed within 0.05 eV on a centre and 1 point on a share nine times in ten, but another choice of orbitals often changes a share by 10 to 60% of itself, and typically moves a centre by 0.1 eV, or by 0.3 for an early metal's d and 0.7 for a metal's p."}, "notes": ["Our DFT code projects the states on free atoms' orbitals, made orthogonal by Löwdin's method, and our own script averages over energy, so counts and shares are approximate.", "A shell's centre is the mean energy of the middle 80% of its filled states, over all its element's atoms, and its marks are the means around their 10% and 90% points. Its count includes its share of the bonds, so a formally empty shell has one too.", "Energies are from the Fermi level, and states are counted down to −12 eV, or −17 for As 4s and As 4p. A shell may have gaps between its marks, so its centre is a mean and needn't be a level. Weight in a distant band can pull a mark far out, and the centre too.", "Densities of states are of both spins, and are converged to about 5%, except beside narrow peaks and in dips. Those at the Fermi level are averaged over about 0.1 eV, so beside a steep edge they take in its tail.", "The rest of the states lies in shells that aren't named, such as most elements' outer s, or in no orbital, as between the atoms. Most metals' empty p shells aren't projected on, so their neighbours' counts and shares take in part of that weight.", "The empty d shell of Ca is projected on for the shares, and not for the counts.", "The d shell of Ca is wide enough to take in part of the neighbours' states, so its weight at the Fermi level can be too high."], "structure": {"cell": {"a": 4.226, "c": 19.886}, "sites": [["Ca", "4e", 0, 0, 0.1278], ["Pd", "4e", 0, 0, 0.3049], ["Pd", "4f", 0, 0.5, 0.0006], ["As", "2c", 0, 0.5, 0.25], ["As", "4e", 0, 0, 0.426]], "relaxed_in": "r²SCAN", "starting_structure": "a calculated one, made by putting other elements into a structure from the Materials Project or the Crystallography Open Database and relaxing it with the learned potential PET-OMat"}, "values": {"filled_shells": {"Pd 4d": {"electrons_per_atom": 9.3, "centre_eV": -3.13, "lower_mark_eV": -5.0, "upper_mark_eV": -1.5}, "As 4s": {"electrons_per_atom": 1.7, "centre_eV": -11.57, "lower_mark_eV": -12.6, "upper_mark_eV": -6.1}, "As 4p": {"electrons_per_atom": 4.0, "centre_eV": -3.61, "lower_mark_eV": -5.8, "upper_mark_eV": -0.6}}, "states_at_the_fermi_level_per_eV_per_atom": 0.37, "mean_states_per_eV_per_atom_in_ranges_from_the_fermi_level": {"−1.5 to 0 eV": 0.53, "−0.3 to 0 eV": 0.57, "0 to 0.3 eV": 0.31, "0 to 1.5 eV": 0.26}, "shares_at_the_fermi_level_percent": {"As 4p": 40, "Pd 4d": 39, "Ca 3d": 11, "As 4s": 2, "the rest": 7}, "states_at_the_fermi_level_per_eV_per_atom_of_its_element": {"Ca 3d": 0.19, "Pd 4d": 0.32, "As 4s": 0.026, "As 4p": 0.44}}, "ground_state": {"method": "r²SCAN", "program": "our DFT code", "energy_above_hull_meV_per_atom": 9, "magnetic_order": "none"}, "notes_on_the_results": {"notes": ["Within 1.5 eV of the Fermi level the density of states, per eV and atom and averaged over about 0.1 eV, is highest (0.76) at −0.75 eV. It stays above half of that from −1.38 to −0.58 eV. Within 1.5 eV of the Fermi level it is lowest (0.17) at +0.75 eV."]}, "run_times": {"this_property": ["Our DFT code, r²SCAN single point with density of states, 2 runs (9 atoms, 9×9×9 k-mesh, 16×16×16 k-mesh for the density of states): 50 to 53 s each on 16 vCPUs (AMD EPYC).", "Of these, the runs added for the analysis of the shells (methods run: r²SCAN) used 14 vCPU-minutes.", "Of these, the runs added for the analysis of the Fermi level (methods run: r²SCAN) used 13 vCPU-minutes.", "A calculation may also rest on runs that weren't added for it."]}}